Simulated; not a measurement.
{"formula": "RbTeF6", "space_group": "R-3m", "property": "Bader charges", "method": {"name": "r²SCAN, with Bader's analysis of the density", "program": "our DFT code", "known_error": "In our tests on over 100 crystals, our DFT code's and VASP's mean charges of an element differed by 0.01 e in the median, and by about 0.3 e at most, in perchlorates, where our DFT code's match a calculation with all the electrons."}, "notes": ["A Bader charge is not an oxidation state: in a salt it's usually smaller, and in an alloy it also counts how the atoms share the space.", "Our own script averages the atoms' charges, and gives any maximum of the density on a bond between two like atoms of a non-metal or metalloid to those atoms.", "The values leave out spin–orbit coupling.", "The remaining notes are on the crystal's structure and ground state.", "r²SCAN can choose the wrong magnetic order, or give one to a crystal that really has none."], "caution": "The crystal's structure or ground state is in some doubt; see the notes after the results.", "values": {"mean_charges_e": {"Rb": 0.94, "Te": 3.22, "F": -0.69}, "mean_basin_volumes_Å3": {"Rb": 25.8, "Te": 10.4, "F": 17.1}}, "structure": {"cell": {"a": 7.852, "c": 7.791}, "sites": [["Rb", "3a", 0, 0, 0], ["Te", "3b", 0, 0, 0.5], ["F", "18h", 0.1156, 0.8844, 0.6502]], "relaxed_in": "r²SCAN", "starting_structure": "a calculated one from the Alexandria database"}, "ground_state": {"method": "r²SCAN", "program": "our DFT code", "energy_above_hull_meV_per_atom": 67, "magnetic_order": "ferromagnetic", "kind_of_order_is_decided_in_this_method": false}, "notes_on_the_results": {"notes": ["The remaining notes are on the crystal's structure and ground state.", "The crystal's relaxation began in space group C2/m with 8 atoms in the primitive cell, and ended within 0.03 Å of the higher symmetry of space group R-3m.", "The magnetic order is undecided, since a rougher run with opposed spins, which are slight within the atomic spheres, ended near or below parallel spins and wasn't followed up.", "In r²SCAN, a gap as narrow as this crystal's is often half the real one, or less.", "By the formula's charges, its Te has a partly filled s shell, so in the real crystal those ions may split into two valences, and have no moments. In our tests the lowest forms of BaBiO₃, SrBiO₃ and BiO₂ had two Bi sites and no moments."]}, "run_times": {"this_property": ["Our DFT code, r²SCAN single point with Bader charges (8 atoms, 270 k-points, spin-polarised): 23 s on 16 vCPUs (Intel Xeon)."]}}